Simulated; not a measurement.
{"case": "Ge in place of Si at the interface of TaSi₂(10-10) on Si(001)", "method": "The results below are calculated by density functional theory, and not measured. Each follows the name of its functional. The learned potential PET-MAD relaxed 275 starting structures. From its lowest, r²SCAN in our DFT code (PAW, 500 eV, Gaussian smearing of 0.1 eV) relaxed 18 to 0.02 eV/Å on a shifted 3×2 k-mesh, and gave the listed sites' values on 6×4. The slab has a dipole correction. Its two ends are held, at the distance that PET-MAD's relaxation or else the clean cell gave, unless r²SCAN's stress across it was over 0.3 GPa and so reset that. HSE06, also in our DFT code, ran on the whole cell at r²SCAN's structures. Its value is its difference from r²SCAN on 3×2, added to r²SCAN's. Taking that on 2×1 instead moves the energies and shifts that are given by up to 0.01 eV. For 5 of HSE06's sites our DFT code warned that a state with a gap or unpaired electrons might lie lower, which wasn't pursued. Band edges are the bulk crystal's in the same functional, placed in the cell by the potential at its atoms. For the lower density, only each region's lowest site, and any undistorted rival of a distorted one, were relaxed again by r²SCAN in a wider cell, with spin where they had it and values on 3×3. The meshes leave a change of under about 0.03 eV between the densities unresolved. A site has spin only where a moment is given. Nothing has spin–orbit coupling.", "check_against_measurements": "This method failed its check against measurements: r²SCAN missed 14 segregation and partition energies at silicides and germanides by 0.46 eV (root mean square), against 0.28 eV for guessing zero, though nearly all of those rest on one study each and about half weren't at equilibrium. Its shifts at the lowest site missed 22 measured changes in the effective barrier, mostly at unknown densities of dopant, by 0.26 eV, against 0.29 eV for guessing no change, and had the right sign for only 11 of the 15 that were 0.1 eV or more. No measurement tested the segregation energy from the semiconductor's interior, which site is lowest, the barriers themselves, or any value in HSE06 or at the lower density.", "numerical_checks": "In 24 cases at contacts, r²SCAN single points in VASP came within 0.08 eV of our DFT code's for one segregation energy each and any shift, and a finer k-mesh moved those by up to 0.04 eV. A longer search found no lower site for that energy but for a form of Se in Si that only a dense sheet can take. A slab thinner by a fifth moved four dopants' energies at one contact by up to 0.07 eV from the semiconductor's interior and 0.13 eV from the metal's.", "limits": "This is one ordered interface at 0 K, with one dopant atom in each cell. It has no steps, dislocations, vacancies, clusters or second phases, which can dominate a real sample, and nothing tests whether so much of the dopant would dissolve.", "interface": "Calculated figures here are r²SCAN's, unless another method is named. TaSi₂ (CrSi₂ type, space group P6_222, with a = 4.78 and c = 6.56 Å before straining) is laid with its (10-10) face on Si(001), and its [0 0 0 1] direction along the semiconductor's [7 −1 0]. The semiconductor has r²SCAN's own lattice, and the contact is strained to fit it, by −2.0% along that direction and −3.4% across it, with a shear strain of 2.7%. That leaves it under a mean compression of 10.0 GPa, which a relaxed film lacks. That stress raises a dopant's energy inside the contact by about 0.31 eV for each 5 Å³ that it adds, and does the opposite for one that shrinks the crystal. This orientation was picked because it fits a small cell, and needn't be the one in which a real film grows. The Si ends in a plane of 6 Si. The next plane has 6 Si, and the one over it 3 Si. The bonds from the semiconductor to the contact, up to 1.2 times the sum of the covalent radii, are 12 Si–Si of 2.35 to 2.50 Å and 4 Si–Ta of 2.77 to 3.05 Å. The slab has 27 Å of the semiconductor under 17 Å of the contact. The contact's far face is held on the strained crystal's sites, and is bare. Hydrogen closes every bond of the semiconductor's far face. The learned potential PET-MAD searched over where each crystal ends and how the two lie, with single atoms of Ta and Si added or removed, and r²SCAN relaxed 10 of its lowest structures. The lowest of those was taken. Short anneals with that potential then found no lower arrangement of the same atoms. The search may have missed a lower structure, and kept only abrupt ones, so any mixing or further reaction of the two crystals is left out. The structure wasn't compared with a measured one.", "definitions": "The segregation energy is that of the cell with Ge on the lowest site found at the interface, less that with it on the lowest found in one side's interior, both in place of Si. It is negative where the dopant prefers the interface, which reaches from about 3.7 Å under the boundary to 4.0 Å over it. The boundary is the height at which Si, below, meets TaSi₂. The energies in sites count from that lowest site at the interface. Every cell is neutral and has one dopant, so in an interior too the dopants form a sheet. Its carriers can pass to the other side, 1 to 2 nm away, so that reference isn't a bulk crystal's at a set Fermi level. The shift is the doped cell's barrier for electrons less the clean cell's, from the electrostatic potential at the deep atoms of each side, so that it includes any band bending in the first 1 to 2 nm. The barrier for holes changes by as much the other way. A barrier lies between the Fermi level and a band edge of bulk Si, and is negative where the Fermi level is in that band. Ge was also tried in place of Ta or as an interstitial, with DFT only where the potential put that near the lowest. Sites that replace different atoms are compared at the chemical potentials that the crystals Si and TaSi₂ set.", "warnings": ["Some of these results are doubtful; see the notes after them."], "dopant_density_in_1e14_per_cm2": 1.12, "segregation_energy_eV": {"from the interior of Si": {"r2SCAN": -0.06, "HSE06": -0.06}, "from the interior of TaSi₂": {"r2SCAN": -0.63, "HSE06": -0.6}}, "electron_barrier_shift_eV": {"r2SCAN": -0.01, "HSE06": -0.01}, "lowest_site_at_the_interface": {"relaxed_in": "r2SCAN", "place": "the second atomic layer of Si", "sort": "in place of Si", "height_over_the_boundary_A": -2.0, "neighbours": "4 Si at 2.41 to 2.46 Å", "replaces_atom": 122}, "partition_energy_eV": {"inside TaSi₂ less inside Si": {"r2SCAN": 0.57, "HSE06": 0.54}}, "barriers_eV": {"r2SCAN": {"clean": {"for electrons": 0.43, "for holes": 0.35}, "doped": {"for electrons": 0.42, "for holes": 0.36}}, "HSE06": {"clean": {"for electrons": 0.58, "for holes": 0.57}, "doped": {"for electrons": 0.57, "for holes": 0.58}}}, "at_a_lower_density_in_r2SCAN": {"dopant_density_in_1e14_per_cm2": 0.56, "segregation_energy_eV": {"from the interior of Si": -0.06, "from the interior of TaSi₂": -0.64}, "electron_barrier_shift_eV": 0.0, "neighbours_at_the_interface": "4 Si at 2.41 to 2.47 Å"}, "sites": [{"relaxed_in": "r2SCAN", "place": "the interior of Si", "sort": "in place of Si", "height_over_the_boundary_A": -14.3, "neighbours": "4 Si at 2.39 Å", "replaces_atom": 63, "counts_as_the_interface": false, "energy_eV": {"r2SCAN": 0.06, "HSE06": 0.06}}, {"relaxed_in": "r2SCAN", "place": "the sixth atomic layer of Si", "sort": "in place of Si", "height_over_the_boundary_A": -7.5, "neighbours": "4 Si at 2.39 to 2.40 Å", "replaces_atom": 86, "counts_as_the_interface": false, "energy_eV": {"r2SCAN": 0.05}}, {"relaxed_in": "r2SCAN", "place": "the third atomic layer of Si", "sort": "in place of Si", "height_over_the_boundary_A": -3.4, "neighbours": "4 Si at 2.39 to 2.41 Å", "replaces_atom": 126, "counts_as_the_interface": true, "energy_eV": {"r2SCAN": 0.04, "HSE06": 0.04}, "electron_barrier_shift_eV": {"r2SCAN": -0.01, "HSE06": -0.01}}, {"relaxed_in": "r2SCAN", "place": "the second atomic layer of Si", "sort": "in place of Si", "height_over_the_boundary_A": -2.0, "neighbours": "4 Si at 2.41 to 2.46 Å", "replaces_atom": 122, "counts_as_the_interface": true, "energy_eV": {"r2SCAN": 0.0, "HSE06": 0.0}, "electron_barrier_shift_eV": {"r2SCAN": -0.01, "HSE06": -0.01}}, {"relaxed_in": "r2SCAN", "place": "the first atomic layer of Si", "sort": "in place of Si", "height_over_the_boundary_A": -0.9, "neighbours": "4 Si at 2.38 to 2.50 Å", "replaces_atom": 123, "counts_as_the_interface": true, "energy_eV": {"r2SCAN": 0.04, "HSE06": 0.04}, "electron_barrier_shift_eV": {"r2SCAN": -0.01, "HSE06": -0.01}}, {"relaxed_in": "r2SCAN", "place": "the first atomic layer of Si", "sort": "in place of Si", "height_over_the_boundary_A": -0.7, "neighbours": "4 Si at 2.40 to 2.51 Å and 1 Ta at 3.09 Å", "replaces_atom": 133, "counts_as_the_interface": true, "energy_eV": {"r2SCAN": 0.04}, "electron_barrier_shift_eV": {"r2SCAN": -0.03}}, {"relaxed_in": "r2SCAN", "place": "the interior of TaSi₂", "sort": "in place of Si", "height_over_the_boundary_A": 9.1, "neighbours": "4 Si at 2.51 to 2.77 Å and 5 Ta at 2.59 to 2.80 Å", "replaces_atom": 235, "counts_as_the_interface": false, "energy_eV": {"r2SCAN": 0.66}}, {"relaxed_in": "r2SCAN", "place": "the interior of TaSi₂", "sort": "in place of Si", "height_over_the_boundary_A": 9.8, "neighbours": "5 Si at 2.52 to 2.80 Å and 5 Ta at 2.60 to 2.87 Å", "replaces_atom": 191, "counts_as_the_interface": false, "energy_eV": {"r2SCAN": 0.63, "HSE06": 0.6}}], "change_in_an_electrons_potential_energy": {"about": "In r²SCAN, with the dopant on that lowest site: the median over the other atoms in slices of 4 Å, against the deep atoms of Si.", "height_over_the_boundary_A": [-27, -22, -18, -14, -10, -6, -2, 2, 6, 10, 14, 17], "eV": [0.0, 0.0, 0.0, 0.0, 0.0, 0.0, 0.0, 0.01, 0.01, 0.01, 0.01, 0.01]}, "structures": {"about": "Cartesian positions in Å, both relaxed in r²SCAN. The doped one has the lowest site at the interface, and began from PET-MAD's relaxed structure. Atoms count from 1.", "cell": [[7.6993, 0.0, 0.0], [0.0, 11.5489, 0.0], [0.0, 0.0, 59.7126]], "boundary_z": 35.73, "held_atoms": [1, 2, 9, 10, 17, 18, 25, 26, 33, 34, 41, 42, 49, 50, 51, 52, 53, 54, 55, 56, 57, 58, 59, 60, 197, 199, 201, 202, 203, 204, 221, 223, 225, 226, 227, 228, 245, 247, 249, 250, 251, 252], "clean": ["Si 3.537 7.679 7.872", "Si 3.884 9.604 9.158", "Si 5.804 5.755 10.519", "Si 5.768 7.680 11.878", "Si 7.693 3.830 13.238", "Si 7.695 5.756 14.599", "Si 1.921 1.906 15.960", "Si 1.921 3.831 17.320", "Si 3.537 11.529 7.873", "Si 3.884 1.905 9.159", "Si 5.804 9.604 10.518", "Si 5.768 11.529 11.878", "Si 7.693 7.680 13.238", "Si 7.695 9.605 14.599", "Si 1.921 5.756 15.960", "Si 1.921 7.680 17.322", "Si 3.537 3.830 7.873", "Si 3.884 5.755 9.159", "Si 5.804 1.905 10.519", "Si 5.768 3.830 11.878", "Si 7.693 11.529 13.238", "Si 7.695 1.905 14.599", "Si 1.921 9.605 15.961", "Si 1.920 11.530 17.322", "Si 7.385 7.679 7.876", "Si 0.035 9.604 9.160", "Si 1.955 5.755 10.519", "Si 1.919 7.680 11.878", "Si 3.843 3.830 13.239", "Si 3.846 5.756 14.599", "Si 5.771 1.905 15.960", "Si 5.771 3.831 17.320", "Si 7.385 11.529 7.875", "Si 0.035 1.905 9.161", "Si 1.956 9.604 10.518", "Si 1.919 11.529 11.878", "Si 3.843 7.680 13.239", "Si 3.846 9.605 14.600", "Si 5.771 5.756 15.960", "Si 5.771 7.680 17.322", "Si 7.385 3.830 7.876", "Si 0.034 5.755 9.161", "Si 1.956 1.905 10.519", "Si 1.919 3.830 11.878", "Si 3.843 11.529 13.239", "Si 3.846 1.905 14.599", "Si 5.771 9.605 15.961", "Si 5.770 11.530 17.322", "H 2.064 7.679 7.667", "H 4.106 7.679 6.500", "H 2.064 11.529 7.669", "H 4.104 11.529 6.500", "H 2.064 3.830 7.669", "H 4.104 3.831 6.500", "H 0.250 7.678 6.502", "H 5.911 7.680 7.675", "H 5.911 11.530 7.676", "H 0.250 11.529 6.502", "H 5.911 3.830 7.675", "H 0.250 3.830 6.502", "Si 3.845 11.531 18.683", "Si 3.845 1.908 20.043", "Si 5.770 9.606 21.405", "Si 5.771 11.534 22.764", "Si 7.694 7.677 24.123", "Si 7.695 9.606 25.475", "Si 1.914 5.759 26.853", "Si 1.911 7.694 28.201", "Si 3.846 3.832 29.580", "Si 3.846 3.831 18.680", "Si 3.846 5.754 20.043", "Si 5.770 1.909 21.404", "Si 5.770 3.831 22.769", "Si 7.696 11.535 24.123", "Si 0.002 1.907 25.491", "Si 1.919 9.608 26.834", "Si 1.925 11.519 28.209", "Si 3.833 7.701 29.558", "Si 3.846 7.680 18.683", "Si 3.846 9.606 20.044", "Si 5.770 5.754 21.404", "Si 5.770 7.679 22.764", "Si 7.695 3.832 24.130", "Si 7.690 5.757 25.491", "Si 1.924 1.906 26.859", "Si 1.920 3.836 28.218", "Si 3.859 11.513 29.558", "Si 7.695 11.531 18.683", "Si 7.695 1.908 20.044", "Si 1.921 9.605 21.405", "Si 1.922 11.533 22.764", "Si 3.845 7.678 24.125", "Si 3.846 9.606 25.478", "Si 5.768 5.758 26.859", "Si 5.766 7.694 28.209", "Si 7.696 3.832 29.583", "Si 7.695 3.831 18.681", "Si 7.696 5.754 20.044", "Si 1.921 1.909 21.404", "Si 1.922 3.832 22.769", "Si 3.846 11.534 24.125", "Si 3.848 1.906 25.495", "Si 5.772 9.604 26.834", "Si 5.780 11.519 28.201", "Si 7.692 7.704 29.571", "Si 7.695 7.680 18.683", "Si 7.695 9.606 20.044", "Si 1.922 5.754 21.404", "Si 1.921 7.678 22.764", "Si 3.846 3.832 24.134", "Si 3.843 5.758 25.495", "Si 5.778 1.905 26.853", "Si 5.771 3.828 28.218", "Si 0.000 11.509 29.571", "Si 3.867 5.784 30.913", "Si 5.744 1.889 32.263", "Si 5.791 3.859 33.544", "Si 7.455 11.457 35.119", "Si 6.949 2.013 36.341", "Si 3.846 9.607 30.946", "Si 5.791 5.825 32.282", "Si 5.940 7.699 33.747", "Si 7.696 3.834 34.904", "Si 0.746 5.654 36.341", "Si 3.825 1.881 30.913", "Si 5.756 9.599 32.333", "Si 5.617 11.537 33.668", "Si 0.235 7.760 35.120", "Si 1.430 9.480 36.501", "Si 0.012 5.782 30.920", "Si 1.900 1.840 32.282", "Si 1.901 3.807 33.544", "Si 3.707 11.512 35.083", "Si 3.561 2.022 36.344", "Si 7.696 9.607 30.973", "Si 1.947 5.777 32.264", "Si 2.074 7.677 33.669", "Si 3.846 3.833 34.869", "Si 4.135 5.643 36.344", "Si 7.680 1.883 30.920", "Si 1.936 9.615 32.333", "Si 1.752 11.515 33.747", "Si 3.986 7.702 35.083", "Si 3.849 9.607 36.602", "Ta 2.439 4.246 37.897", "Ta 5.257 3.420 37.897", "Si 7.698 3.833 38.649", "Si 3.675 2.134 39.322", "Si 6.311 5.691 37.345", "Si 4.022 5.532 39.322", "Ta 1.086 6.067 42.060", "Ta 6.416 5.770 40.049", "Ta 4.037 5.450 42.062", "Si 2.344 4.178 40.597", "Si 5.353 3.489 40.597", "Si 5.122 7.679 41.328", "Ta 4.976 0.291 37.838", "Ta 0.172 11.297 37.847", "Si 2.600 11.515 38.672", "Si 6.241 9.854 39.250", "Si 1.385 1.975 37.345", "Si 6.578 1.664 39.294", "Ta 3.660 2.216 42.062", "Ta 1.281 1.897 40.049", "Ta 6.611 1.599 42.059", "Si 4.918 0.318 40.595", "Si 0.231 11.189 40.607", "Si 7.698 3.833 41.331", "Ta 7.525 7.917 37.847", "Ta 2.722 7.375 37.838", "Si 5.098 7.700 38.672", "Si 1.119 6.002 39.294", "Si 6.269 9.734 36.500", "Si 1.456 9.361 39.250", "Ta 6.217 9.918 42.037", "Ta 3.849 9.608 40.049", "Ta 1.481 9.298 42.037", "Si 7.466 8.026 40.607", "Si 2.779 7.349 40.595", "Si 2.575 11.536 41.328", "Si 6.413 5.757 42.890", "Si 2.402 4.098 43.489", "Si 2.727 7.419 43.485", "Ta 7.498 7.998 46.238", "Ta 5.131 7.684 44.199", "Ta 2.767 7.373 46.242", "Si 1.054 6.102 44.808", "Si 5.134 7.683 47.097", "Si 4.076 5.415 44.812", "Si 1.118 6.031 47.681", "Si 3.849 9.608 45.543", "Si 1.447 9.335 47.683", "Ta 6.220 9.953 50.417", "Ta 3.849 9.608 48.416", "Ta 1.477 9.263 50.417", "Si 7.452 8.031 49.001", "Si 3.849 9.608 51.290", "Si 2.811 7.335 49.002", "Si 7.537 7.947 51.902", "Si 2.565 11.532 49.824", "Si 0.160 11.270 51.902", "Ta 2.566 11.533 52.601", "Si 6.188 9.952 53.213", "Si 1.510 9.265 53.213", "Si 1.284 1.909 42.890", "Si 4.970 0.248 43.485", "Si 5.295 3.569 43.489", "Ta 2.364 4.145 46.244", "Ta 7.698 3.833 44.200", "Ta 5.334 3.522 46.244", "Si 3.622 2.251 44.812", "Si 7.698 3.834 47.095", "Si 6.644 1.565 44.808", "Si 3.684 2.181 47.682", "Si 6.414 5.760 45.538", "Si 4.014 5.486 47.682", "Ta 1.087 6.101 50.418", "Ta 6.415 5.758 48.420", "Ta 4.045 5.414 50.416", "Si 2.320 4.183 49.001", "Si 6.415 5.759 51.290", "Si 5.377 3.485 49.001", "Si 2.405 4.097 51.902", "Si 5.132 7.684 49.824", "Si 2.727 7.420 51.902", "Ta 5.132 7.683 52.601", "Si 1.055 6.102 53.213", "Si 4.077 5.415 53.213", "Si 3.849 9.608 42.885", "Si 7.533 7.948 43.481", "Si 0.164 11.268 43.481", "Ta 4.931 0.294 46.242", "Ta 2.567 11.532 44.199", "Ta 0.199 11.218 46.238", "Si 6.186 9.950 44.806", "Si 2.563 11.533 47.097", "Si 1.512 9.265 44.806", "Si 6.251 9.881 47.683", "Si 1.283 1.907 45.538", "Si 6.580 1.636 47.681", "Ta 3.652 2.253 50.416", "Ta 1.282 1.909 48.420", "Ta 6.610 1.566 50.418", "Si 4.886 0.332 49.002", "Si 1.282 1.909 51.290", "Si 0.245 11.185 49.001", "Si 4.971 0.248 51.902", "Si 7.698 3.834 49.822", "Si 5.293 3.570 51.902", "Ta 7.699 3.834 52.601", "Si 3.621 2.252 53.213", "Si 6.643 1.566 53.213"], "doped": ["Si 3.537 7.679 7.818", "Si 3.884 9.604 9.104", "Si 5.804 5.755 10.466", "Si 5.767 7.679 11.826", "Si 7.692 3.829 13.187", "Si 7.694 5.754 14.549", "Si 1.920 1.904 15.911", "Si 1.919 3.829 17.272", "Si 3.537 11.529 7.818", "Si 3.884 1.905 9.104", "Si 5.804 9.604 10.465", "Si 5.767 11.529 11.826", "Si 7.692 7.679 13.187", "Si 7.694 9.604 14.549", "Si 1.920 5.754 15.911", "Si 1.919 7.678 17.274", "Si 3.537 3.830 7.818", "Si 3.884 5.755 9.104", "Si 5.804 1.905 10.465", "Si 5.767 3.829 11.826", "Si 7.692 11.528 13.187", "Si 7.694 1.904 14.549", "Si 1.920 9.604 15.912", "Si 1.919 11.529 17.274", "Si 7.385 7.679 7.821", "Si 0.035 9.604 9.106", "Si 1.955 5.755 10.465", "Si 1.918 7.679 11.826", "Si 3.843 3.829 13.188", "Si 3.845 5.754 14.549", "Si 5.770 1.904 15.911", "Si 5.769 3.829 17.272", "Si 7.385 11.529 7.821", "Si 0.035 1.905 9.106", "Si 1.956 9.604 10.465", "Si 1.918 11.529 11.826", "Si 3.843 7.679 13.188", "Si 3.845 9.604 14.550", "Si 5.770 5.754 15.911", "Si 5.769 7.678 17.274", "Si 7.385 3.830 7.821", "Si 0.034 5.755 9.106", "Si 1.956 1.905 10.465", "Si 1.918 3.830 11.826", "Si 3.843 11.528 13.188", "Si 3.845 1.904 14.549", "Si 5.770 9.604 15.912", "Si 5.769 11.529 17.274", "H 2.064 7.679 7.612", "H 4.106 7.679 6.446", "H 2.064 11.529 7.615", "H 4.104 11.529 6.446", "H 2.064 3.830 7.614", "H 4.104 3.831 6.446", "H 0.250 7.678 6.448", "H 5.911 7.680 7.621", "H 5.911 11.530 7.621", "H 0.250 11.529 6.447", "H 5.911 3.830 7.621", "H 0.250 3.830 6.447", "Si 3.844 11.528 18.636", "Si 3.843 1.906 19.997", "Si 5.769 9.603 21.360", "Si 5.769 11.530 22.719", "Si 7.692 7.675 24.082", "Si 7.693 9.603 25.435", "Si 1.912 5.756 26.814", "Si 1.909 7.691 28.165", "Si 3.840 3.824 29.540", "Si 3.844 3.829 18.634", "Si 3.844 5.753 19.997", "Si 5.768 1.906 21.359", "Si 5.768 3.829 22.725", "Si 7.694 11.531 24.080", "Si -0.002 1.903 25.448", "Si 1.917 9.605 26.795", "Si 1.923 11.519 28.167", "Si 3.830 7.698 29.524", "Si 3.844 7.678 18.636", "Si 3.844 9.603 19.998", "Si 5.769 5.752 21.359", "Si 5.768 7.676 22.720", "Si 7.693 3.830 24.087", "Si 7.687 5.754 25.451", "Si 1.922 1.902 26.812", "Si 1.918 3.828 28.173", "Si 3.854 11.513 29.520", "Si 7.694 11.529 18.637", "Si 7.694 1.906 19.998", "Si 1.919 9.602 21.361", "Si 1.920 11.530 22.720", "Si 3.844 7.675 24.083", "Si 3.844 9.603 25.438", "Si 5.765 5.755 26.822", "Si 5.764 7.691 28.173", "Si 7.697 3.825 29.543", "Si 7.694 3.829 18.634", "Si 7.694 5.752 19.998", "Si 1.919 1.906 21.360", "Si 1.920 3.830 22.726", "Si 3.845 11.531 24.082", "Si 3.848 1.902 25.451", "Si 5.770 9.602 26.796", "Si 5.778 11.516 28.165", "Si 7.689 7.701 29.537", "Si 7.694 7.678 18.636", "Si 7.694 9.603 19.998", "Si 1.920 5.752 21.359", "Si 1.919 7.675 22.721", "Si 3.844 3.830 24.091", "Si 3.841 5.755 25.455", "Si 5.775 1.901 26.813", "Si 5.769 3.823 28.180", "Si 0.001 11.509 29.532", "Si 3.858 5.775 30.872", "Si 5.742 1.884 32.234", "Si 5.790 3.848 33.518", "Si 7.449 11.456 35.100", "Si 6.953 2.014 36.323", "Si 3.838 9.608 30.910", "Si 5.788 5.788 32.225", "Ge 5.957 7.688 33.718", "Si 7.696 3.833 34.880", "Si 0.748 5.642 36.332", "Si 3.821 1.877 30.882", "Si 5.752 9.622 32.285", "Si 5.612 11.539 33.644", "Si 0.278 7.756 35.125", "Si 1.435 9.487 36.494", "Si 0.014 5.773 30.879", "Si 1.897 1.837 32.253", "Si 1.901 3.804 33.518", "Si 3.700 11.510 35.060", "Si 3.562 2.022 36.326", "Si 7.696 9.608 30.936", "Si 1.945 5.771 32.234", "Si 2.082 7.674 33.640", "Si 3.845 3.831 34.845", "Si 4.130 5.635 36.333", "Si 7.678 1.880 30.888", "Si 1.932 9.615 32.306", "Si 1.746 11.514 33.723", "Si 3.970 7.699 35.082", "Si 3.851 9.612 36.586", "Ta 2.439 4.245 37.889", "Ta 5.258 3.419 37.884", "Si 7.697 3.835 38.638", "Si 3.676 2.136 39.313", "Si 6.310 5.694 37.333", "Si 4.023 5.534 39.311", "Ta 1.087 6.069 42.051", "Ta 6.417 5.772 40.039", "Ta 4.039 5.452 42.054", "Si 2.345 4.179 40.588", "Si 5.354 3.491 40.587", "Si 5.124 7.681 41.320", "Ta 4.979 0.296 37.829", "Ta 0.175 11.299 37.840", "Si 2.603 11.517 38.662", "Si 6.243 9.856 39.241", "Si 1.387 1.975 37.332", "Si 6.580 1.666 39.284", "Ta 3.661 2.218 42.054", "Ta 1.283 1.898 40.039", "Ta 6.613 1.601 42.052", "Si 4.920 0.320 40.586", "Si 0.233 11.191 40.598", "Si 7.699 3.835 41.322", "Ta 7.526 7.921 37.841", "Ta 2.724 7.380 37.825", "Si 5.098 7.702 38.664", "Si 1.120 6.005 39.283", "Si 6.270 9.739 36.495", "Si 1.458 9.364 39.241", "Ta 6.219 9.920 42.030", "Ta 3.850 9.609 40.041", "Ta 1.482 9.300 42.030", "Si 7.468 8.028 40.598", "Si 2.781 7.350 40.587", "Si 2.576 11.539 41.320", "Si 6.414 5.759 42.882", "Si 2.403 4.100 43.482", "Si 2.729 7.420 43.478", "Ta 7.499 7.999 46.233", "Ta 5.132 7.685 44.193", "Ta 2.767 7.374 46.237", "Si 1.055 6.103 44.802", "Si 5.135 7.683 47.093", "Si 4.077 5.417 44.806", "Si 1.118 6.032 47.678", "Si 3.850 9.609 45.537", "Si 1.447 9.336 47.679", "Ta 6.220 9.954 50.415", "Ta 3.849 9.609 48.413", "Ta 1.477 9.263 50.415", "Si 7.453 8.032 48.999", "Si 3.849 9.608 51.290", "Si 2.811 7.336 48.999", "Si 7.537 7.947 51.902", "Si 2.566 11.533 49.822", "Si 0.160 11.270 51.902", "Ta 2.566 11.533 52.601", "Si 6.188 9.952 53.213", "Si 1.510 9.265 53.213", "Si 1.286 1.911 42.882", "Si 4.971 0.250 43.478", "Si 5.297 3.571 43.482", "Ta 2.364 4.146 46.239", "Ta 7.699 3.835 44.194", "Ta 5.335 3.523 46.239", "Si 3.623 2.253 44.806", "Si 7.699 3.834 47.091", "Si 6.645 1.567 44.802", "Si 3.684 2.182 47.678", "Si 6.416 5.761 45.532", "Si 4.014 5.487 47.678", "Ta 1.088 6.102 50.416", "Ta 6.415 5.759 48.417", "Ta 4.045 5.414 50.414", "Si 2.321 4.183 48.998", "Si 6.415 5.759 51.290", "Si 5.377 3.485 48.999", "Si 2.405 4.097 51.902", "Si 5.132 7.684 49.822", "Si 2.727 7.420 51.902", "Ta 5.132 7.683 52.601", "Si 1.055 6.102 53.213", "Si 4.077 5.415 53.213", "Si 3.850 9.610 42.878", "Si 7.535 7.949 43.474", "Si 0.165 11.270 43.475", "Ta 4.932 0.296 46.237", "Ta 2.568 11.534 44.193", "Ta 0.200 11.219 46.233", "Si 6.187 9.952 44.800", "Si 2.564 11.534 47.093", "Si 1.513 9.267 44.800", "Si 6.251 9.882 47.679", "Si 1.284 1.909 45.532", "Si 6.580 1.637 47.678", "Ta 3.652 2.254 50.414", "Ta 1.283 1.910 48.417", "Ta 6.610 1.566 50.416", "Si 4.887 0.333 48.999", "Si 1.282 1.909 51.290", "Si 0.246 11.186 48.999", "Si 4.971 0.248 51.902", "Si 7.699 3.834 49.820", "Si 5.293 3.570 51.902", "Ta 7.699 3.834 52.601", "Si 3.621 2.252 53.213", "Si 6.643 1.566 53.213"]}, "notes_on_the_results": {"warnings": ["In r²SCAN the fit leaves TaSi₂ under a mean pressure of 10.0 GPa, which can move a misfitting dopant's energy there by tenths of an eV from a relaxed film's."]}, "run_times": ["r²SCAN relaxation in our DFT code, 19 runs (252 atoms): 315 to 391 s each on 16 vCPUs (AMD EPYC).", "search of the dopant's sites with the learned potential PET-MAD (252 atoms): 1,547 s on 16 vCPUs (AMD EPYC).", "r²SCAN single point in our DFT code, 16 runs (252 atoms): 47 to 646 s each on 16 vCPUs (AMD EPYC).", "r²SCAN single point in our DFT code, 12 runs (252 to 504 atoms): 366 to 861 s each on 32 vCPUs (AMD EPYC).", "HSE06 single point in our DFT code, 11 runs (252 atoms): 129 to 587 s each on 32 vCPUs (AMD EPYC).", "HSE06 single point in our DFT code (252 atoms): 223 s on 16 vCPUs (AMD EPYC).", "r²SCAN relaxation in our DFT code, 4 runs (504 atoms): 568 to 621 s each on 32 vCPUs (AMD EPYC).", "r²SCAN band edges of a bulk crystal in our DFT code, 2 runs (2 atoms): 5 s each on 16 vCPUs (AMD EPYC).", "HSE06 band edges of a bulk crystal in our DFT code (2 atoms): 7 s on 16 vCPUs (AMD EPYC)."]}